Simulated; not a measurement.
{"property": "formation energy and charge levels of a defect in a 2D semiconductor or insulator", "host": "monolayer WS₂ (2H)", "formula": "WS2", "defect": "an adatom of Y", "symbol": "Y_ad", "series": ["Adatoms on monolayer WS₂, with what is put in changing", "Monolayers with Y as an adatom, with the host changing"], "method": "Plane-wave PAW DFT in our DFT code, on a free-standing monolayer that repeats only in its plane, with no symmetry and no vibrations. r²SCAN+rVV10 made 90 rough relaxations in a cell of 48 sites at one k-point, from different sites, remade bonds, random moves and net spins, and from the lowest neutral shapes among 120 relaxations in the learned potential PET-MAD and in another. r²SCAN+rVV10 relaxed the lowest few at each charge in the main cell of 108 sites at Γ, and HSE06, which has no dispersion here, relaxed the lowest few of those, and each charge's shape at the next. r²SCAN+rVV10 also tried HSE06's lowest. rev-vdW-DF2 relaxed only r²SCAN+rVV10's lowest, or failing that HSE06's. Each of these three functionals has its own lattice, which is held. Forces were brought under 0.025 eV/Å. The charges from −2 to +2 were tried. The screened hybrid is a single point on HSE06's structure. It is r²SCAN with a share of exact exchange that follows the sheet's calculated screening, from 7% at short range to 100% at long range. Spin–orbit coupling is only in the values that name it, which are single points with any moment along the normal. Each listed charge's lowest state in the main cell was tested by our DFT code's search for lower electronic states. A charged cell is corrected to a lone defect by our own form of the dielectric-slab correction (after Komsa and others, Phys. Rev. X 4, 031044), with r²SCAN+rVV10's static polarisabilities and the far atoms' potentials.", "lab_check_and_known_error": "This kind missed its lab check for levels, sites and ionisation energies, and passed it for the type of doping. The levels were measured by tunnelling in Mo and W dichalcogenides on substrates, while these sheets are free, and are themselves uncertain by 0.1 to 0.35 eV. With spin–orbit shifts added, HSE06's one-electron levels missed 21 measured depths by 0.30 eV on average (14% of the gap, against a mark of 10%), mostly by being shallower, and ordered 87% of clearly different pairs rightly. Its charge transition levels missed 12 by 0.29 eV (15%), the screened hybrid's by 0.27 (14%), and both ordered only 55% rightly. HSE06 had the measured type of doping in 24 of 26 cases, and the site, shape or spin in 10 of 14, some of them measured on thicker crystals, and two hosts' ionisation energies missed by 3% on average. Before doubtful measurements were set aside those were 25 of 29, 10 of 15 and, for three hosts, 6%. No formation energy was checked against a measurement. In r²SCAN+rVV10, and mostly in Mo and W dichalcogenides, a cell about twice as large moved formation energies and levels by 0.02 eV on average (under 1% of the mean energy or gap), though a shallow carrier's can move by 0.2. In that functional VASP repeated 49 formation energies to 0.02 eV on average (0.7% of their mean size), and 99 levels to under 0.01 eV (0.3% of the gap). In 59 cases from across this kind, a search with three times the starts found an HSE06 state that was over 0.1 eV lower (4% of a typical gap) at 10 of 195 charges, by up to 0.85 eV, though at none in a Mo or W dichalcogenide.", "definitions": "A defect counts as named while its guests stay near their sites and no other atom leaves its own by most of a bond. Other defects of the same atoms, such as swaps, weren't searched in full. Charge transition levels are thermodynamic, between the lowest shapes and spins found at each charge, and include the weakly screened energy of charging a sheet in vacuum. Of the band gaps, only the screened hybrid's and G₀W₀'s have that energy too, so a level just beyond another method's edge (a negative depth) can be inside a free sheet's gap. The screened hybrid's depths can be a few tenths of an eV too large, as its gap is mostly wider than G₀W₀'s and lacks spin–orbit coupling. A substrate or a dielectric would narrow the gap, and make donors and acceptors shallower. A carrier spreads over the cell if its mean weight on the outer half of the atoms is over 60% of that on all. A charge that is only such a carrier isn't counted, and a method that doesn't hold a charge has no value for its levels. A defect that is positive at mid-gap acts as a donor, and one that is negative as an acceptor, while a neutral one may still be a deep trap. There two charges are given where a level lies within 0.1 eV, and a neutral defect's spread carrier counts as given up. The screening length is 2π times the in-plane polarisability. One-electron levels are Kohn–Sham eigenvalues above that method's valence band, aligned by the far atoms with no charge correction. They're among the ten bands on either side of the last filled one, less those that spread over the cell. Without spin or spin–orbit coupling each holds two electrons. HSE06's solid reservoirs have r²SCAN+rVV10's cells, which are scaled to its own minimum unless they hold layers, chains or molecules. In a limit that is rich in one of the host's elements, the monolayer sets the other's, and no further compound is considered. A method in which the monolayer is unstable against its elements has no such limits. Heights count from the bent sheet, and nearest atoms are in Å from the defect's middle, with z along the normal. Moments are Hirshfeld's. A small v is a vacancy.", "notes": ["In HSE06 and r²SCAN+rVV10 neutral Y_ad is metastable, since the same atoms are lower as another defect, which is described at the end. No barrier between them was calculated, and no other neutral value is of that form.", "In r²SCAN+rVV10 the level to the charge -2 lies well inside the conduction band, and isn't listed.", "The charge +3 wasn't tried, and may be stable too."], "host_values": {"lattice_constants_Å": {"HSE06": [3.159], "r²SCAN+rVV10": [3.17], "rev-vdW-DF2": [3.173]}, "bonds_in_HSE06_Å": {"W–S": [2.4]}, "band_gap_eV": {"HSE06": 2.36, "screened hybrid": 2.93, "r²SCAN+rVV10": 1.97, "rev-vdW-DF2": 1.86, "r²SCAN+rVV10 with spin–orbit coupling": 1.71, "G₀W₀ from r²SCAN, on HSE06's structure": 2.7}, "valence_band_from_the_vacuum_eV": {"HSE06": -6.11, "screened hybrid": -6.43, "r²SCAN+rVV10": -5.95, "rev-vdW-DF2": -5.93, "r²SCAN+rVV10 with spin–orbit coupling": -5.72}, "static_screening_length_in_r²SCAN+rVV10_Å": 37.7, "formation_energy_eV_per_formula_unit": {"HSE06": -2.74, "r²SCAN+rVV10": -2.55, "rev-vdW-DF2": -2.49}}, "formation_energy_when_neutral_eV": {"caution": "Some of these results are doubtful; see the notes after them.", "from hcp Y": {"HSE06": 2.59, "r²SCAN+rVV10": 2.3, "rev-vdW-DF2": 2.26}, "notes_on_the_results": {"caution": ["At the charge 0 the same atoms were 0.9 eV lower as another defect, in HSE06, which isn't counted."]}}, "energy_released_as_the_free_neutral_atom_joins_the_sheet_eV": {"HSE06": 1.35, "r²SCAN+rVV10": 2.0, "rev-vdW-DF2": 1.97}, "charge_with_the_Fermi_level_at_mid_gap": {"HSE06": "+1", "screened hybrid": "+1", "r²SCAN+rVV10": "+1", "rev-vdW-DF2": "+1"}, "charges_stable_within_the_gap": {"HSE06": [2, 1, 0], "screened hybrid": [2, 1, 0]}, "charge_transition_levels": [{"transition": "(+2/+1)", "from_the_vacuum_eV": {"HSE06": -5.61, "screened hybrid": -5.7, "r²SCAN+rVV10": -5.77, "rev-vdW-DF2": -5.94, "r²SCAN+rVV10 with spin–orbit coupling": -5.78}, "above_the_valence_band_eV": {"HSE06": 0.5, "screened hybrid": 0.73, "r²SCAN+rVV10": 0.18, "rev-vdW-DF2": -0.01, "r²SCAN+rVV10 with spin–orbit coupling": -0.05}, "below_the_conduction_band_eV": {"HSE06": 1.86, "screened hybrid": 2.2, "r²SCAN+rVV10": 1.79, "rev-vdW-DF2": 1.87, "r²SCAN+rVV10 with spin–orbit coupling": 1.77}}, {"transition": "(+1/0)", "caution": "Some of these results are doubtful; see the notes after them.", "from_the_vacuum_eV": {"HSE06": -4.52, "screened hybrid": -4.58, "r²SCAN+rVV10": -4.64, "rev-vdW-DF2": -4.85, "r²SCAN+rVV10 with spin–orbit coupling": -4.66}, "above_the_valence_band_eV": {"HSE06": 1.6, "screened hybrid": 1.85, "r²SCAN+rVV10": 1.31, "rev-vdW-DF2": 1.07, "r²SCAN+rVV10 with spin–orbit coupling": 1.06}, "below_the_conduction_band_eV": {"HSE06": 0.76, "screened hybrid": 1.07, "r²SCAN+rVV10": 0.66, "rev-vdW-DF2": 0.79, "r²SCAN+rVV10 with spin–orbit coupling": 0.65}, "notes_on_the_results": {"caution": ["At the charge 0 the same atoms were 0.9 eV lower as another defect, in HSE06, which isn't counted."]}}, {"transition": "(0/-1)", "caution": "Some of these results are doubtful; see the notes after them.", "from_the_vacuum_eV": {"HSE06": -3.43, "screened hybrid": -3.46, "r²SCAN+rVV10": -3.53, "rev-vdW-DF2": -3.73, "r²SCAN+rVV10 with spin–orbit coupling": -3.55}, "above_the_valence_band_eV": {"HSE06": 2.68, "screened hybrid": 2.97, "r²SCAN+rVV10": 2.43, "rev-vdW-DF2": 2.2, "r²SCAN+rVV10 with spin–orbit coupling": 2.17}, "below_the_conduction_band_eV": {"HSE06": -0.32, "screened hybrid": -0.04, "r²SCAN+rVV10": -0.45, "rev-vdW-DF2": -0.33, "r²SCAN+rVV10 with spin–orbit coupling": -0.46}, "notes_on_the_results": {"caution": ["At the charge -1 the carrier is lower when spread over the cell in r²SCAN+rVV10, where a higher state that holds it is counted. At the charge 0 the same atoms were 0.9 eV lower as another defect, in HSE06, which isn't counted."]}}], "agreement_of_the_methods": "HSE06, r²SCAN+rVV10 and rev-vdW-DF2 agree on the sign of the formation energy from the elements, and span 0.33 eV, or 13% of the largest. HSE06, screened hybrid, r²SCAN+rVV10 and rev-vdW-DF2 agree on its charge at mid-gap. From the vacuum, the 4 functionals' (+2/+1) levels span 0.33 eV, or 14% of HSE06's gap. From the vacuum, the 4 functionals' (+1/0) levels span 0.33 eV, or 14% of HSE06's gap. From the vacuum, the 4 functionals' (0/-1) levels span 0.30 eV, or 13% of HSE06's gap.", "states": [{"charge": 2, "method": "HSE06", "net_spin_μB": 1, "structure": "One Y lies 1.85 Å beyond the sheet's outer plane of atoms, in line with a site of W along the normal, with 3 S at 2.60 and 2.63 (×2) Å and 1 W at 3.38 Å.", "largest_moments_μB": ["Y 0.72", "S 0.06"], "Bader_charges_e": ["Y +1.66"], "one_electron_levels_in_the_gap_eV": {"HSE06": ["0.65: up, filled, 65% on Y, 22% on S, 14% on W", "1.84: up, empty, 44% on Y, 30% on S, 25% on W", "1.90: up, empty, 36% on Y, 35% on S, 29% on W", "2.18: up, empty, 38% on S, 38% on W, 24% on Y", "2.22: up, empty, 41% on W, 40% on S, 19% on Y", "2.00: down, empty, 36% on Y, 33% on S, 31% on W", "2.10: down, empty, 43% on W, 35% on S, 22% on Y", "2.24 (×2): down, empty, 55% on W, 32% on S, 14% on Y", "2.28 (×2): down, empty, 46% on W, 40% on S, 14% on Y"], "r²SCAN+rVV10 with spin–orbit coupling": ["0.49: filled", "1.12: empty", "1.25: empty", "1.29: empty", "1.44 (×2): empty", "1.48: empty", "1.57 (×2): empty", "1.66 (×2): empty"]}, "charge_correction_eV": 3.94, "nearest_atoms": ["Y 0.00 0.00 3.44", "S 1.59 -0.92 1.61", "S -0.02 1.89 1.60", "S -1.65 -0.93 1.60", "W -0.02 0.01 0.06"]}, {"charge": 1, "method": "HSE06", "net_spin_μB": 2, "structure": "One Y lies 1.84 Å beyond the sheet's outer plane of atoms, in line with a site of W along the normal, with 3 S at 2.60 Å and 1 W at 3.40 Å.", "largest_moments_μB": ["Y 1.04", "S 0.09", "S 0.09", "S 0.09", "W 0.08", "W 0.08", "W 0.08"], "Bader_charges_e": ["Y +1.44"], "one_electron_levels_in_the_gap_eV": {"HSE06": ["1.51 (×2): up, filled, 48% on Y, 29% on S, 23% on W", "2.16: up, empty, 35% on S, 35% on W, 29% on Y"], "r²SCAN+rVV10 with spin–orbit coupling": ["1.08: filled", "1.17: filled", "1.52: empty", "1.65: empty", "1.70: empty"]}, "charge_correction_eV": 1.12, "nearest_atoms": ["Y 0.00 0.00 3.41", "S 0.00 1.85 1.58", "S -1.60 -0.92 1.58", "S 1.60 -0.92 1.58", "W 0.00 0.00 0.01"]}, {"charge": 0, "method": "HSE06", "net_spin_μB": 3, "structure": "One Y lies 1.91 Å beyond the sheet's outer plane of atoms, in line with a site of W along the normal, with 3 S at 2.64 Å and 1 W at 3.45 Å.", "largest_moments_μB": ["Y 1.38", "S 0.12", "W 0.12", "W 0.12", "S 0.12", "W 0.12", "W 0.12"], "Bader_charges_e": ["Y +1.15"], "one_electron_levels_in_the_gap_eV": {"HSE06": ["1.81 (×3): up, filled, 43% on Y, 31% on S, 26% on W"], "r²SCAN+rVV10 with spin–orbit coupling": ["1.37 (×2): filled", "1.43: filled"]}, "nearest_atoms": ["Y 0.00 0.00 3.50", "S 0.00 1.85 1.62", "S 1.60 -0.92 1.62", "S -1.60 -0.92 1.62", "W 0.00 0.00 0.05"], "next_states_found": [{"higher_by_eV": {"HSE06": 0.12}, "net_spin_μB": 1, "structure": "One Y lies 1.95 Å beyond the sheet's outer plane of atoms, in line with a site of W along the normal, with 3 S at 2.63 and 2.69 (×2) Å and 1 W at 3.47 Å."}, {"higher_by_eV": {"HSE06": 0.26}, "net_spin_μB": 1, "structure": "One Y lies 1.44 Å beyond the sheet's outer plane of atoms, in a hollow, with 3 S at 2.42 (×2) and 2.45 Å and 3 W at 3.41 and 3.48 (×2) Å."}]}, {"charge": -1, "method": "HSE06", "net_spin_μB": 0, "structure": "One Y lies 1.41 Å beyond the sheet's outer plane of atoms, in a hollow, with 3 S at 2.41 Å and 3 W at 3.42 Å.", "Bader_charges_e": ["Y +1.61"], "one_electron_levels_in_the_gap_eV": {"HSE06": ["1.68 (×2): filled, 49% on W, 38% on S, 13% on Y"], "r²SCAN+rVV10 with spin–orbit coupling": ["1.27 (×2): filled", "1.39 (×2): filled"]}, "charge_correction_eV": 0.61, "nearest_atoms": ["Y 0.00 0.00 3.07", "S 0.00 -2.07 1.84", "S 1.79 1.04 1.83", "S -1.79 1.04 1.82", "W 1.48 -0.85 0.11", "W -1.48 -0.85 0.10", "W -0.01 1.71 0.10"], "next_states_found": [{"higher_by_eV": {"HSE06": 0.3}, "net_spin_μB": 2, "structure": "One Y lies 1.59 Å beyond the sheet's outer plane of atoms, in a hollow, with 3 S at 2.49 Å and 3 W at 3.55 (×2) and 3.59 Å."}]}], "lowest_neutral_shapes_of_the_search": [{"method": "r²SCAN+rVV10, roughly, in the small cell", "above_the_lowest_eV": 0.0, "net_spin_μB": 3, "structure": "One Y lies 1.94 Å beyond the sheet's outer plane of atoms, in line with a site of W along the normal, with 3 S at 2.66 Å and 1 W at 3.49 Å."}, {"method": "r²SCAN+rVV10, roughly, in the small cell", "above_the_lowest_eV": 0.29, "net_spin_μB": 1, "structure": "One Y lies 1.45 Å beyond the sheet's outer plane of atoms, in a hollow, with 3 S at 2.43 (×2) and 2.46 Å and 3 W at 3.45, 3.48 and 3.51 Å."}], "the_same_neutral_atoms_as_another_defect": {"lower_by_eV": {"HSE06": 0.91, "r²SCAN+rVV10": 0.68}, "method": "HSE06", "net_spin_μB": 1, "structure": "One S lies 3.35 Å beyond the sheet's outer plane of atoms, leaning from its nearest atom, with 1 Y at 2.31 Å. One Y lies 1.22 Å outwards and 0.36 Å sideways from a site of S, with 5 S at 2.31, 2.99, 3.02, 3.28 and 3.37 Å and 3 W at 3.29, 3.31 and 3.51 Å."}, "run_times": ["r²SCAN+rVV10 single point in our DFT code (48 atoms): 13 s on 4 vCPUs (AMD EPYC).", "r²SCAN+rVV10 rough relaxations of the search, up to eight in turn, in our DFT code, 17 runs (49 atoms): 51 to 6,719 s each on 4 vCPUs (AMD EPYC, Intel Xeon).", "relaxations with a learned potential, and not DFT (49 atoms): 6 s on one shared H100.", "relaxations with the learned potential PET-MAD, and not DFT (49 atoms): 95 s on 16 vCPUs (Intel Xeon).", "r²SCAN+rVV10 single point in our DFT code, 6 runs (108 to 109 atoms): 20 to 90 s each on 16 vCPUs (AMD EPYC).", "r²SCAN+rVV10 relaxation in our DFT code, 16 runs (109 atoms): 38 to 689 s each on 16 vCPUs (AMD EPYC, Intel Xeon).", "HSE06 single point in our DFT code (108 atoms): 15 s on one H200.", "HSE06 relaxation in our DFT code, 10 runs (109 atoms): 16 to 26 s each on one H200.", "r²SCAN+rVV10 search for a lower electronic state in our DFT code, 5 runs (109 atoms): 119 to 309 s each on 16 vCPUs (AMD EPYC).", "HSE06 search for a lower electronic state in our DFT code, 5 runs (109 atoms): 31 to 57 s each on one H200.", "screened hybrid single point in our DFT code (108 atoms): 20 s on one H200.", "screened hybrid single point with a search for a lower electronic state in our DFT code, 4 runs (109 atoms): 37 to 145 s each on one H200.", "rev-vdW-DF2 single point in our DFT code (108 atoms): 19 s on 16 vCPUs (AMD EPYC).", "rev-vdW-DF2 relaxation with a search for a lower electronic state in our DFT code, 4 runs (109 atoms): 33 to 134 s each on 16 vCPUs (AMD EPYC).", "r²SCAN+rVV10 spin–orbit single point in our DFT code (108 atoms): 9 s on one H200.", "r²SCAN+rVV10 spin–orbit single point with a search for a lower electronic state in our DFT code, 3 runs (109 atoms): 30 to 43 s each on one H200.", "r²SCAN+rVV10 spin–orbit single point with a search for a lower electronic state in our DFT code (109 atoms): 18 s on one H100."]}